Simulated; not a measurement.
{"series": "Ions by the loss of Me from MMe(CO)4, in the gas", "what_changes": "the central atom, M", "about": "These values are gathered from the members' own records, and the series may have further members that aren't given here. A pair of members is compared in the methods that have both. The methods disagree on it if two put it in opposite orders, each by more than any stated margin, and it's otherwise too close to tell if one is within that margin. Signs are counted likewise. A percentage is null where the mean size is within the margin. Agreement between methods doesn't show that they're right.", "quantities": [{"quantity": "the threshold at 0 K of dissociative attachment, with the electron on what is lost, in eV", "methods_and_checks": ["A threshold is the least energy that an electron has to bring for the parts at rest, with no barrier or resonance calculated, and a negative one means that the step gives out energy. Single points in PySCF, in a triple-zeta basis with diffuse functions (quadruple zeta for CCSD(T)), on ωB97X-D3(BJ) structures, with a shared spin–orbit shift and, unless the value is vertical, zero-point energy. A member may never have been made. Each ion has the lowest form that any start reached. Other isomers weren't searched for, and may lie lower. Thresholds of attachment aren't checked against measurements."], "members": [{"member": "e⁻ + MnMe(CO)4 → Mn(CO)4 + CH3⁻", "note": "The quartet of Mn(CO)4 lies too close to its doublet to be sure of its spin. In the reference determinant of B2GP-PLYP-D3(BJ), Mn(CO)4 is a mixture of spins (⟨S²⟩ is 1.08, against 0.75 for a pure doublet), which makes B2GP-PLYP-D3(BJ) less sure.", "ωB97M-V": 2.29, "PBE0-D3(BJ)": 2.12, "r²SCAN-D4": 2.18, "B2GP-PLYP-D3(BJ)": 2.59}, {"member": "e⁻ + CoMe(CO)4 → Co(CO)4 + CH3⁻", "note": "The double hybrid lies 1.15 eV outside the other functionals' range for this value. Either side may be wrong, as where one determinant describes a species badly. In the reference determinant of B2GP-PLYP-D3(BJ), Co(CO)4 is a mixture of spins (⟨S²⟩ is 1.35, against 0.75 for a pure doublet), which makes B2GP-PLYP-D3(BJ) less sure.", "ωB97M-V": 1.55, "PBE0-D3(BJ)": 1.63, "r²SCAN-D4": 1.79, "B2GP-PLYP-D3(BJ)": 2.94}, {"member": "e⁻ + RhMe(CO)4 → Rh(CO)4 + CH3⁻", "ωB97M-V": 1.99, "PBE0-D3(BJ)": 1.98, "r²SCAN-D4": 1.96, "B2GP-PLYP-D3(BJ)": 2.14}, {"member": "e⁻ + IrMe(CO)4 → Ir(CO)4 + CH3⁻", "ωB97M-V": 2.32, "PBE0-D3(BJ)": 2.28, "r²SCAN-D4": 2.21, "B2GP-PLYP-D3(BJ)": 2.42}], "agreement": {"margin": 0.05, "all methods": {"on_each_member's_sign": {"agree": 4, "disagree": 0}, "on_each_pair's_order": {"agree": 2, "disagree": 4}}, "PBE0-D3(BJ) against ωB97M-V": {"on_each_member's_sign": {"agree": 4, "disagree": 0}, "on_each_pair's_order": {"agree": 5, "disagree": 0, "too_close_to_tell": 1}, "mean_difference": -0.035, "mean_absolute_difference_as_percent_of_the_mean_size": 3.7, "mean_absolute_difference_in_changes_between_members_as_percent_of_their_mean_size": 29.9}, "r²SCAN-D4 against ωB97M-V": {"on_each_member's_sign": {"agree": 4, "disagree": 0}, "on_each_pair's_order": {"agree": 5, "disagree": 0, "too_close_to_tell": 1}, "mean_difference": -0.0025, "mean_absolute_difference_as_percent_of_the_mean_size": 6.0, "mean_absolute_difference_in_changes_between_members_as_percent_of_their_mean_size": 43.3}, "B2GP-PLYP-D3(BJ) against ωB97M-V": {"on_each_member's_sign": {"agree": 4, "disagree": 0}, "on_each_pair's_order": {"agree": 2, "disagree": 3, "too_close_to_tell": 1}, "mean_difference": 0.485, "mean_absolute_difference_as_percent_of_the_mean_size": 23.8, "mean_absolute_difference_in_changes_between_members_as_percent_of_their_mean_size": 154.0}}}, {"quantity": "the threshold at 0 K of dissociative ionisation, in eV", "methods_and_checks": ["A threshold is the least energy that an electron has to bring for the parts at rest, with no barrier or resonance calculated, and a negative one means that the step gives out energy. Single points in PySCF, in a triple-zeta basis with diffuse functions (quadruple zeta for CCSD(T)), on ωB97X-D3(BJ) structures, with a shared spin–orbit shift and, unless the value is vertical, zero-point energy. A member may never have been made. Each ion has the lowest form that any start reached. Other isomers weren't searched for, and may lie lower. The check that follows covers only the members that are marked as within it. On 16 measured thresholds of dissociative ionisation (of halomethanes, three hydrides and three carbonyls), ωB97M-V is off by a mean of 0.25 eV (2.1%), which passes the limit of 3% that was set beforehand, as do its trends."], "members": [{"member": "e⁻ + MnMe(CO)4 → Mn(CO)4⁺ + CH3 + 2 e⁻", "note": "The methods disagree on the spin of Mn(CO)4⁺: the triplet is lower in r²SCAN-D4 and B2GP-PLYP-D3(BJ), by up to 0.14 eV. The relaxed Mn(CO)4⁺ is taken as the quintet in every method. The methods disagree on the spin of Mn(CO)4⁺: the singlet is lower in r²SCAN-D4, by up to 0.07 eV. The relaxed Mn(CO)4⁺ is taken as the quintet in every method. Its own record has more doubts.", "ωB97M-V": 8.8, "PBE0-D3(BJ)": 9.12, "r²SCAN-D4": 9.97, "B2GP-PLYP-D3(BJ)": 10.29}, {"member": "e⁻ + CoMe(CO)4 → Co(CO)4⁺ + CH3 + 2 e⁻", "note": "The methods disagree on the spin of Co(CO)4⁺: the singlet is lower in B2GP-PLYP-D3(BJ), by up to 0.09 eV. The relaxed Co(CO)4⁺ is taken as the triplet in every method. ωB97M-V lies 0.35 eV outside the other functionals' range for this value, so the main value is unsure. In smaller compounds of transition metals where it did so, CCSD(T) usually lay towards the others. Its own record has more doubts.", "ωB97M-V": 8.62, "PBE0-D3(BJ)": 8.97, "r²SCAN-D4": 9.77, "B2GP-PLYP-D3(BJ)": 10.52}, {"member": "e⁻ + RhMe(CO)4 → Rh(CO)4⁺ + CH3 + 2 e⁻", "ωB97M-V": 8.45, "PBE0-D3(BJ)": 8.61, "r²SCAN-D4": 8.81, "B2GP-PLYP-D3(BJ)": 8.85}, {"member": "e⁻ + IrMe(CO)4 → Ir(CO)4⁺ + CH3 + 2 e⁻", "ωB97M-V": 9.05, "PBE0-D3(BJ)": 9.2, "r²SCAN-D4": 9.28, "B2GP-PLYP-D3(BJ)": 9.2}], "agreement": {"margin": 0.05, "all methods": {"on_each_member's_sign": {"agree": 4, "disagree": 0}, "on_each_pair's_order": {"agree": 3, "disagree": 3}}, "PBE0-D3(BJ) against ωB97M-V": {"on_each_member's_sign": {"agree": 4, "disagree": 0}, "on_each_pair's_order": {"agree": 6, "disagree": 0}, "mean_difference": 0.245, "mean_absolute_difference_as_percent_of_the_mean_size": 2.8, "mean_absolute_difference_in_changes_between_members_as_percent_of_their_mean_size": 38.4}, "r²SCAN-D4 against ωB97M-V": {"on_each_member's_sign": {"agree": 4, "disagree": 0}, "on_each_pair's_order": {"agree": 4, "disagree": 2}, "mean_difference": 0.728, "mean_absolute_difference_as_percent_of_the_mean_size": 8.3, "mean_absolute_difference_in_changes_between_members_as_percent_of_their_mean_size": 182.3}, "B2GP-PLYP-D3(BJ) against ωB97M-V": {"on_each_member's_sign": {"agree": 4, "disagree": 0}, "on_each_pair's_order": {"agree": 3, "disagree": 3}, "mean_difference": 0.985, "mean_absolute_difference_as_percent_of_the_mean_size": 11.3, "mean_absolute_difference_in_changes_between_members_as_percent_of_their_mean_size": 320.2}}}, {"quantity": "the threshold at 0 K of dissociative attachment, with the electron on what remains, in eV", "methods_and_checks": ["A threshold is the least energy that an electron has to bring for the parts at rest, with no barrier or resonance calculated, and a negative one means that the step gives out energy. Single points in PySCF, in a triple-zeta basis with diffuse functions (quadruple zeta for CCSD(T)), on ωB97X-D3(BJ) structures, with a shared spin–orbit shift and, unless the value is vertical, zero-point energy. A member may never have been made. Each ion has the lowest form that any start reached. Other isomers weren't searched for, and may lie lower. Thresholds of attachment aren't checked against measurements."], "members": [{"member": "e⁻ + MnMe(CO)4 → Mn(CO)4⁻ + CH3", "note": "ωB97M-V lies 0.49 eV outside the other functionals' range for this value, so the main value is unsure. In smaller compounds of transition metals where it did so, CCSD(T) usually lay towards the others.", "ωB97M-V": 0.38, "PBE0-D3(BJ)": -0.11, "r²SCAN-D4": -0.46, "B2GP-PLYP-D3(BJ)": -1.0}, {"member": "e⁻ + CoMe(CO)4 → Co(CO)4⁻ + CH3", "note": "ωB97M-V lies 0.31 eV outside the other functionals' range for this value, so the main value is unsure. In smaller compounds of transition metals where it did so, CCSD(T) usually lay towards the others. The double hybrid lies 2.05 eV outside the other functionals' range for this value. Either side may be wrong, as where one determinant describes a species badly.", "ωB97M-V": -0.67, "PBE0-D3(BJ)": -0.98, "r²SCAN-D4": -1.39, "B2GP-PLYP-D3(BJ)": -3.43}, {"member": "e⁻ + RhMe(CO)4 → Rh(CO)4⁻ + CH3", "ωB97M-V": -0.52, "PBE0-D3(BJ)": -0.79, "r²SCAN-D4": -1.08, "B2GP-PLYP-D3(BJ)": -1.1}, {"member": "e⁻ + IrMe(CO)4 → Ir(CO)4⁻ + CH3", "ωB97M-V": -0.43, "PBE0-D3(BJ)": -0.7, "r²SCAN-D4": -0.98, "B2GP-PLYP-D3(BJ)": -0.8}], "agreement": {"margin": 0.05, "all methods": {"on_each_member's_sign": {"agree": 3, "disagree": 1}, "on_each_pair's_order": {"agree": 5, "disagree": 1}}, "PBE0-D3(BJ) against ωB97M-V": {"on_each_member's_sign": {"agree": 3, "disagree": 1}, "on_each_pair's_order": {"agree": 6, "disagree": 0}, "mean_difference": -0.335, "mean_absolute_difference_as_percent_of_the_mean_size": 67.0, "mean_absolute_difference_in_changes_between_members_as_percent_of_their_mean_size": 21.6}, "r²SCAN-D4 against ωB97M-V": {"on_each_member's_sign": {"agree": 3, "disagree": 1}, "on_each_pair's_order": {"agree": 6, "disagree": 0}, "mean_difference": -0.667, "mean_absolute_difference_as_percent_of_the_mean_size": 133.5, "mean_absolute_difference_in_changes_between_members_as_percent_of_their_mean_size": 31.8}, "B2GP-PLYP-D3(BJ) against ωB97M-V": {"on_each_member's_sign": {"agree": 3, "disagree": 1}, "on_each_pair's_order": {"agree": 5, "disagree": 1}, "mean_difference": -1.27, "mean_absolute_difference_as_percent_of_the_mean_size": 254.5, "mean_absolute_difference_in_changes_between_members_as_percent_of_their_mean_size": 246.0}}}]}